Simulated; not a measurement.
{"formula": "Sr4Hf3SnO12", "space_group": "P-1", "property": "relaxed structure and formation energy", "method": {"name": "r²SCAN", "program": "dft", "known_error": "On oxides and halides in our tests, it missed measured formation enthalpies by 0.07 eV per atom and volumes by 1% on average. Its competing phases and elements may have used any of our builds. Put on one zero, their energies agreed within 0.13 meV per atom in nine of ten, but about one magnetic run in fifty ended in another state."}, "notes": ["A learned potential took the relaxation's first steps, and DFT finished it. No distortion of lower symmetry was looked for, except any that an order of spins or orbitals brings, so the crystal may be unstable against one.", "The values with spin–orbit coupling rest on a further run, with no atom moved. All the others leave it out.", "The hull is built from a list of measured and predicted phases of these elements, in the same method. Most of those were relaxed by a learned potential and then loosely by DFT, which in a few left the potential's cell as it was.", "In our tests the cohesive energies of 22 transition metals missed by 0.4 eV per atom on average, and a compound carries its elements' errors in proportion.", "A label such as Sr1 counts that element's sites, in the structure's order.", "Our list of phases has no other structure of this formula, so none was compared.", "The gap in r²SCAN is typically 20 to 30% too narrow, by our tests."], "caution": "Some of these results are doubtful; see the notes after them.", "structure": {"cell": {"a": 5.757, "b": 5.779, "c": 8.146, "alpha": 90.03, "beta": 90.02, "gamma": 90.03}, "sites": [["Sr", "2i", 0.0061, 0.5249, 0.2511], ["Sr", "2i", 0.4955, 0.0256, 0.2514], ["Hf", "1a", 0, 0, 0], ["Hf", "1b", 0, 0, 0.5], ["Hf", "1e", 0.5, 0.5, 0], ["Sn", "1h", 0.5, 0.5, 0.5], ["O", "2i", 0.0668, 0.0145, 0.7498], ["O", "2i", 0.215, 0.285, 0.035], ["O", "2i", 0.2227, 0.2787, 0.4638], ["O", "2i", 0.2792, 0.7775, 0.4647], ["O", "2i", 0.2851, 0.7848, 0.0346], ["O", "2i", 0.4323, 0.5134, 0.749]], "relaxed_in": "r²SCAN", "before_relaxation": {"source": "a guess, made by putting other elements into another crystal's structure, and relaxing or resizing it with learned potentials", "space_group": "P-1", "cell": {"a": 5.754, "b": 5.782, "c": 8.146, "alpha": 90.07, "beta": 90.02, "gamma": 90.03}, "sites": [["Sr", "2i", 0.0056, 0.5245, 0.2518], ["Sr", "2i", 0.4957, 0.0252, 0.252], ["Hf", "1a", 0, 0, 0], ["Hf", "1b", 0, 0, 0.5], ["Hf", "1e", 0.5, 0.5, 0], ["Sn", "1h", 0.5, 0.5, 0.5], ["O", "2i", 0.0669, 0.016, 0.7499], ["O", "2i", 0.214, 0.2858, 0.0352], ["O", "2i", 0.2222, 0.2789, 0.4637], ["O", "2i", 0.2797, 0.778, 0.4655], ["O", "2i", 0.286, 0.7857, 0.0339], ["O", "2i", 0.433, 0.5127, 0.7492]]}}, "values": {"formation_energy_eV_per_atom": -3.365, "energy_above_hull_meV_per_atom": 0, "cohesive_energy_eV_per_atom": 6.55, "band_gap_eV": 4.94, "density_g_per_cm3": 7.33, "volume_Å3_per_atom": 13.55, "magnetic_order": "none", "formation_energy_with_spin_orbit_eV_per_atom": -3.363, "band_gap_with_spin_orbit_eV": 4.93, "dimensions_of_bonding": 3, "is_polar": false, "nearest_neighbours_Å": {"Hf–O": 2.07, "Sn–O": 2.07, "Sr–O": 2.53}, "neighbours": {"Sr1 and Sr2": "9 O at 2.53 to 3.15 Å [2 more O at 3.24 to 3.33 Å]", "Hf1, Hf2 and Hf3": "6 O at 2.07 to 2.08 Å [HfO₆ octahedron]", "Sn": "6 O at 2.07 Å [SnO₆ octahedron]", "O1": "2 Hf at 2.07 and 2.08 Å (158° apart) and 3 Sr (1 at 2.53, 1 at 2.69 and 1 at 3.15 Å)", "O2 and O5": "2 Hf at 2.08 Å (158° apart) and 3 Sr at 2.54 to 2.87 Å", "O3 and O4": "1 Sn at 2.07 Å, 1 Hf at 2.08 Å (Sn–O–Hf 159 to 160°) and 3 Sr at 2.57 to 2.90 Å", "O6": "1 Sn at 2.07 Å, 1 Hf at 2.08 Å (Sn–O–Hf 158°) and 3 Sr (1 at 2.53, 1 at 2.70 and 1 at 3.14 Å)"}, "shortest_distances_of_other_pairs_Å": {"Sr–Sn": 3.41, "Sr–Hf": 3.41}, "lowest_mixture_of_other_formulas": [{"formula": "SrHfO3", "space_group": "Pnma", "share_of_atoms": 0.5, "formation_energy_eV_per_atom": -3.652, "structure_is_from": "the Materials Project"}, {"formula": "Sr2HfSnO6", "space_group": "P2_1/c", "share_of_atoms": 0.5, "formation_energy_eV_per_atom": -3.079, "structure_is_from": "Alexandria"}], "energy_above_that_mixture_meV_per_atom": 0}, "notes_on_the_results": {"notes": ["Through its 9 O, Sr1 shares faces with 2 Hf, edges with 6 Sr, 4 Hf and 2 Sn, and corners with 6 Sr. Through its 9 O, Sr2 shares faces with 1 Hf and 1 Sn, edges with 6 Sr, 5 Hf and 1 Sn, and corners with 6 Sr. Through its 6 O, Hf1 shares faces with 2 Sr, edges with 6 Sr, and corners with 6 Hf (Hf–O–Hf 158°). Through its 6 O, Hf2 shares faces with 2 Sr, edges with 6 Sr, and corners with 2 Hf (Hf–O–Hf 158°) and 4 Sn. Through its 6 O, Hf3 shares faces with 2 Sr, edges with 6 Sr, and corners with 4 Hf (Hf–O–Hf 158°) and 2 Sn. Through its 6 O, Sn shares faces with 2 Sr, edges with 6 Sr, and corners with 6 Hf.", "The formation energy is relative to fcc Sr (ferromagnetic in r²SCAN, unlike the real metal; the moments lower that metal by about 8 meV per Sr atom), hcp Hf, grey Sn and O₂ molecules.", "The relaxed crystal is itself among the listed phases, one built by analogy with a form of Sr₄Hf₃TiO₁₂.", "No moments survive from a start with parallel spins.", "Whether the band gap is direct is left open, since the calculated cell is nearly 2 copies of a smaller one, whose bands it folds together."]}, "run_times": {"relaxation_and_ground_state": ["The learned potential PET-MAD, first guess at the structure, which DFT may not use (20 atoms): 16 s on 4 vCPUs (AMD EPYC).", "r²SCAN single point, 2 runs (20 atoms): 6 s (36 k-points, spin-polarised) and 15 s (150 k-points) on 16 vCPUs (AMD EPYC).", "r²SCAN single point (20 atoms, 24 k-points): 19 s on 4 vCPUs (AMD EPYC).", "r²SCAN relaxation (20 atoms, 36 k-points, 4 steps): 8 s on 16 vCPUs (AMD EPYC).", "r²SCAN single point with band energies (20 atoms, 36 k-points, bands at 131 k-points): 24 s on 16 vCPUs (AMD EPYC).", "r²SCAN single point with band energies (20 atoms, 36 k-points, bands at 14 k-points): 16 s on 4 vCPUs (AMD EPYC).", "r²SCAN+SOC single point with band energies (20 atoms, 24 k-points, bands at 13 k-points): 18 s on 16 vCPUs (AMD EPYC).", "Together these used 22 vCPU-minutes."]}}